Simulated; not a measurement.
{"formula": "C32H34N4O10", "space_group": "P-1", "property": "refractive index and optical absorption", "method": {"name": "r²SCAN+rVV10 by independent particles, moved to HSE06's gap, without excitons, local fields, phonons or spin–orbit coupling", "program": "dft", "known_error": "In our tests on three crystals of molecules or rare-gas atoms the refractive index was 6 to 9% too high, partly because their relaxed cells are denser than the measured ones."}, "notes": ["Local fields, which are strong in a molecule or a molecular ion, would lower the index most along its bonds, and can halve the birefringence, though they hardly changed a carbonate's.", "The onsets rest on HSE06's gap, which is too narrow in such crystals, and leave out excitons, which lower a real edge and so take back much of that error, or reverse it. In our two tests, that gap lay 0.3 and 0.4 eV above the measured edge of absorption.", "Coordinates of k are in the reciprocal axes of the conventional cell."], "caution": "The crystal's structure or ground state is in some doubt; see the notes after the results.", "values": {"refractive_index_at_long_wavelengths": 1.78, "electronic_permittivity": 3.16, "refractive_index_at_589_nm": 1.78, "refractive_index_at_589_nm_by_polarisation": {"at 30° from c": 1.44, "at 21° from a": 1.89, "at 41° from b": 1.97}, "birefringence_at_long_wavelengths": 0.364, "birefringence_at_589_nm": 0.531, "abbe_number": null, "onset_of_direct_absorption_at_1_per_μm_eV": 1.82, "onset_above_band_gap_eV": 0.04, "onset_of_direct_absorption_at_10_per_μm_eV": 3.21, "direct_absorption_at_589_nm_per_μm": 0, "efficiency_of_an_ideal_solar_cell_0.5_μm_thick_by_direct_absorption_percent": 7.8}, "structure": {"cell": {"a": 6.19, "b": 8.468, "c": 14.82, "alpha": 81.41, "beta": 89.58, "gamma": 69.43}, "sites": [["C", "2i", 0.0177, 0.0457, 0.1023], ["C", "2i", 0.0877, 0.6816, 0.9981], ["C", "2i", 0.2131, 0.708, 0.7292], ["C", "2i", 0.2146, 0.5558, 0.7802], ["C", "2i", 0.2615, 0.5931, 0.5168], ["C", "2i", 0.2903, 0.3068, 0.6155], ["C", "2i", 0.33, 0.8413, 0.4091], ["C", "2i", 0.3828, 0.5772, 0.2469], ["C", "2i", 0.3835, 0.4232, 0.2954], ["C", "2i", 0.3766, 0.4237, 0.5543], ["C", "2i", 0.3878, 0.7932, 0.9371], ["C", "2i", 0.3934, 0.6661, 0.4614], ["C", "2i", 0.4173, 0.8819, 0.6341], ["C", "2i", 0.4145, 0.72, 0.6907], ["C", "2i", 0.415, 0.4113, 0.7926], ["C", "2i", 0.4596, 0.0028, 0.6931], ["H", "2i", 0.0518, 0.0473, 0.8611], ["H", "2i", 0.0992, 0.2834, 0.0034], ["H", "2i", 0.0745, 0.7075, 0.2767], ["H", "2i", 0.0535, 0.8174, 0.7174], ["H", "2i", 0.0576, 0.545, 0.8089], ["H", "2i", 0.084, 0.663, 0.5302], ["H", "2i", 0.1531, 0.6632, 0.0687], ["H", "2i", 0.1671, 0.5625, 0.9706], ["H", "2i", 0.2256, 0.4187, 0.3262], ["H", "2i", 0.2533, 0.9484, 0.595], ["H", "2i", 0.319, 0.0452, 0.7388], ["H", "2i", 0.3795, 0.0585, 0.2652], ["H", "2i", 0.4075, 0.91, 0.9029], ["H", "2i", 0.436, 0.8286, 0.1512], ["H", "2i", 0.4708, 0.7631, 1.0053], ["H", "2i", 0.4442, 0.1484, 0.414], ["H", "2i", 0.4724, 0.6893, 0.8983], ["O", "2i", 0.0936, 0.3355, 0.6402], ["O", "2i", 0.1507, 0.9614, 0.4058], ["O", "2i", 0.1956, 0.7236, 0.2374], ["O", "2i", 0.2274, 0.0197, 0.1044], ["O", "2i", 0.4087, 0.2625, 0.8384], ["N", "2i", 0.1448, 0.8171, 0.9438], ["N", "2i", 0.4731, 0.1547, 0.6371]], "relaxed_in": "r²SCAN+rVV10", "starting_structure": "a measured one from the Crystallography Open Database"}, "ground_state": {"method": "r²SCAN+rVV10", "program": "dft", "energy_above_hull_meV_per_atom": 179, "magnetic_order": "none"}, "notes_on_the_results": {"notes": ["Every transition is moved up by 0.73 eV, which makes the least direct gap 1.82 eV, as in HSE06. The band gap in HSE06 is 1.78 eV, and without phonons nothing is absorbed between the two.", "The transition across r²SCAN+rVV10's least direct gap, at the zone-boundary point k = (0.5, 0.5, 0), is weak: its Kane energy 2|p|²/m is 0.03 eV, as a mean over polarisations. No transition at that point up to 3.0 eV higher has a mean Kane energy of 1 eV.", "Some polarisation reaches 1 per μm at 1.82 eV, and each has done so by 1.91 eV. But they don't all reach it at once until 3.35 eV.", "Up to 9 eV, the mean ε₂, smoothed by 0.1 eV, has peaks of 0.78 at 3.3 eV, 1.6 at 4.2 eV, 3.4 at 5.0 eV and 3.4 at 6.3 eV.", "The mean index rises by 0.0625 from 656 to 486 nm, for an Abbe number of 12.5, which doesn't count, since the crystal absorbs at or near those wavelengths.", "Sunlight (AM1.5G) offers 20.2 mA/cm² above the band gap of 1.78 eV, of which a film 500 nm thick on a mirror, with no reflection at its front, absorbs 5.8. With only the radiative loss of a perfect absorber with that gap, a film's efficiency would be 7.8%.", "The remaining notes are on the crystal's structure and ground state.", "Its volume ends 8% smaller than in the measured structure from which it began. The calculation leaves out thermal and zero-point expansion.", "In our tests on crystals of molecules, so narrow a gap in r²SCAN+rVV10 was typically 25 to 40% narrower than HSE06's, which may itself be too narrow."]}, "run_times": {"this_property": ["HSE06 single point with band energies (80 atoms, 12 k-points, bands at 6 k-points): 54 s on 32 vCPUs (Intel Xeon).", "r²SCAN+rVV10 single point with independent-particle optics (80 atoms, 24 k-points, 12-point k-mesh for the optics, 303 bands, k·p interpolation between the k-points): 94 s on 16 vCPUs (Intel Xeon).", "r²SCAN+rVV10 single point with independent-particle optics (80 atoms, 24 k-points, 1 k-point for the optics, 94 empty bands): 86 s on 16 vCPUs (Intel Xeon).", "Together these used 77 vCPU-minutes."]}}